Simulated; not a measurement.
{"property": "formation energy and charge levels of a defect in a 2D semiconductor or insulator", "host": "monolayer MoTe₂ (2H)", "formula": "MoTe2", "defect": "N on a site of Te beside a vacancy on a site of Te across the layer", "symbol": "N_Te–v_Te(across)", "series": ["Atoms on a site of Te, beside a vacancy on a site of Te across the layer, in monolayer MoTe₂, with what is put in changing", "Monolayers with N on the site of an anion beside a vacancy on the site of an anion across the layer, with the host changing"], "method": "Plane-wave PAW DFT in our DFT code, on a free-standing monolayer that repeats only in its plane, with no symmetry and no vibrations. r²SCAN+rVV10 made 94 rough relaxations in a cell of 36 sites at one k-point, from different sites, remade bonds, random moves and net spins, and from the lowest neutral shapes among 120 relaxations in the learned potential PET-MAD and in another. r²SCAN+rVV10 relaxed the lowest few at each charge in the main cell of 108 sites at Γ, and HSE06, which has no dispersion here, relaxed the lowest few of those, and each charge's shape at the next. r²SCAN+rVV10 also tried HSE06's lowest. rev-vdW-DF2 relaxed only r²SCAN+rVV10's lowest, or failing that HSE06's. Each of these three functionals has its own lattice, which is held. Forces were brought under 0.025 eV/Å. The charges from −2 to +2 were tried. The screened hybrid is a single point on HSE06's structure. It is r²SCAN with a share of exact exchange that follows the sheet's calculated screening, from 5% at short range to 100% at long range. Spin–orbit coupling is only in the values that name it, which are single points with any moment along the normal. Each listed charge's lowest state in the main cell was tested by our DFT code's search for lower electronic states. A charged cell is corrected to a lone defect by our own form of the dielectric-slab correction (after Komsa and others, Phys. Rev. X 4, 031044), with r²SCAN+rVV10's static polarisabilities and the far atoms' potentials.", "lab_check_and_known_error": "This kind missed its lab check for levels, sites and ionisation energies, and passed it for the type of doping. The levels were measured by tunnelling in Mo and W dichalcogenides on substrates, while these sheets are free, and are themselves uncertain by 0.1 to 0.35 eV. With spin–orbit shifts added, HSE06's one-electron levels missed 21 measured depths by 0.30 eV on average (14% of the gap, against a mark of 10%), mostly by being shallower, and ordered 87% of clearly different pairs rightly. Its charge transition levels missed 12 by 0.29 eV (15%), the screened hybrid's by 0.27 (14%), and both ordered only 55% rightly. HSE06 had the measured type of doping in 24 of 26 cases, and the site, shape or spin in 10 of 14, some of them measured on thicker crystals, and two hosts' ionisation energies missed by 3% on average. Before doubtful measurements were set aside those were 25 of 29, 10 of 15 and, for three hosts, 6%. No formation energy was checked against a measurement. In r²SCAN+rVV10, and mostly in Mo and W dichalcogenides, a cell about twice as large moved formation energies and levels by 0.02 eV on average (under 1% of the mean energy or gap), though a shallow carrier's can move by 0.2. In that functional VASP repeated 49 formation energies to 0.02 eV on average (0.7% of their mean size), and 99 levels to under 0.01 eV (0.3% of the gap). In 59 cases from across this kind, a search with three times the starts found an HSE06 state that was over 0.1 eV lower (4% of a typical gap) at 10 of 195 charges, by up to 0.85 eV, though at none in a Mo or W dichalcogenide.", "definitions": "A defect counts as named while its guests stay near their sites and no other atom leaves its own by most of a bond. Other defects of the same atoms, such as swaps, weren't searched in full. Charge transition levels are thermodynamic, between the lowest shapes and spins found at each charge, and include the weakly screened energy of charging a sheet in vacuum. Of the band gaps, only the screened hybrid's and G₀W₀'s have that energy too, so a level just beyond another method's edge (a negative depth) can be inside a free sheet's gap. The screened hybrid's depths can be a few tenths of an eV too large, as its gap is mostly wider than G₀W₀'s and lacks spin–orbit coupling. A substrate or a dielectric would narrow the gap, and make donors and acceptors shallower. A carrier spreads over the cell if its mean weight on the outer half of the atoms is over 60% of that on all. A charge that is only such a carrier isn't counted, and a method that doesn't hold a charge has no value for its levels. A defect that is positive at mid-gap acts as a donor, and one that is negative as an acceptor, while a neutral one may still be a deep trap. There two charges are given where a level lies within 0.1 eV, and a neutral defect's spread carrier counts as given up. The screening length is 2π times the in-plane polarisability. One-electron levels are Kohn–Sham eigenvalues above that method's valence band, aligned by the far atoms with no charge correction. They're among the ten bands on either side of the last filled one, less those that spread over the cell. Without spin or spin–orbit coupling each holds two electrons. HSE06's solid reservoirs have r²SCAN+rVV10's cells, which are scaled to its own minimum unless they hold layers, chains or molecules. In a limit that is rich in one of the host's elements, the monolayer sets the other's, and no further compound is considered. A method in which the monolayer is unstable against its elements has no such limits. Heights count from the bent sheet, and nearest atoms are in Å from the defect's middle, with z along the normal. Moments are Hirshfeld's. A small v is a vacancy.", "notes": ["N_Te–v_Te(across)(-2) has opposed moments in HSE06, which favours them, so it may be a broken-symmetry stand-in for the true spin state. Its largest moment is 1.4 μB there, and 1.1 in r²SCAN+rVV10.", "At the charge +2, r²SCAN+rVV10 didn't hold a further hole at the defect."], "host_values": {"lattice_constants_Å": {"HSE06": [3.512], "r²SCAN+rVV10": [3.54], "rev-vdW-DF2": [3.538]}, "bonds_in_HSE06_Å": {"Mo–Te": [2.7]}, "band_gap_eV": {"HSE06": 1.57, "screened hybrid": 1.9, "r²SCAN+rVV10": 1.17, "rev-vdW-DF2": 1.11, "r²SCAN+rVV10 with spin–orbit coupling": 1.04, "G₀W₀ from r²SCAN, on HSE06's structure": 1.67}, "valence_band_from_the_vacuum_eV": {"HSE06": -5.22, "screened hybrid": -5.4, "r²SCAN+rVV10": -5.08, "rev-vdW-DF2": -5.08, "r²SCAN+rVV10 with spin–orbit coupling": -4.95}, "static_screening_length_in_r²SCAN+rVV10_Å": 67.6, "carriers_trapped_by_the_perfect_sheet": {"about": "In the same cells and methods, the sheet with no defect was searched for a pair of holes or of electrons that traps itself, from joined atoms and broken bonds, and in HSE06 for a single carrier, from a few distortions. A positive depth means that they are lower trapped than in the band, and a negative one that the state is metastable. No barrier to trapping was calculated, and none of this was checked against a measurement.", "states": [{"carriers": "an electron", "structure_in_HSE06": "No bond is made or broken. The largest moment is 0.78 μB, on Mo.", "transition": "(0/-1)", "below_the_conduction_band_eV": {"HSE06": -0.06, "screened hybrid": 0.02}}, {"carriers": "two electrons", "structure_in_HSE06": "No bond is made or broken. The largest moment is 0.80 μB, on Mo.", "transition": "(0/-2)", "below_the_conduction_band_eV": {"HSE06": -0.33, "screened hybrid": -0.24}}]}, "formation_energy_eV_per_formula_unit": {"HSE06": -1.0, "r²SCAN+rVV10": -0.66, "rev-vdW-DF2": -0.53}}, "formation_energy_when_neutral_eV": {"from N₂ gas and solid Te (P3_121)": {"HSE06": 2.42, "r²SCAN+rVV10": 2.04, "rev-vdW-DF2": 1.96}, "on the two limits": "They are lower bounds, since a guest's own compounds with the host's elements may form first, which can raise them by several eV.", "Mo-rich, with N from N₂ gas": {"HSE06": 1.42, "r²SCAN+rVV10": 1.38, "rev-vdW-DF2": 1.43}, "Te-rich, with N from N₂ gas": {"HSE06": 2.42, "r²SCAN+rVV10": 2.04, "rev-vdW-DF2": 1.96}}, "energy_to_part_it_into_its_two_neutral_defects_eV": {"HSE06": 1.48, "r²SCAN+rVV10": 1.37, "rev-vdW-DF2": 1.14}, "charge_with_the_Fermi_level_at_mid_gap": {"HSE06": "0", "screened hybrid": "0", "r²SCAN+rVV10": "0", "rev-vdW-DF2": "0"}, "charges_stable_within_the_gap": {"HSE06": [1, 0, -1], "screened hybrid": [1, 0, -1]}, "charge_transition_levels": [{"transition": "(+1/0)", "from_the_vacuum_eV": {"HSE06": -4.76, "screened hybrid": -4.73, "r²SCAN+rVV10": -4.75, "rev-vdW-DF2": -4.72, "r²SCAN+rVV10 with spin–orbit coupling": -4.73}, "above_the_valence_band_eV": {"HSE06": 0.46, "screened hybrid": 0.67, "r²SCAN+rVV10": 0.33, "rev-vdW-DF2": 0.36, "r²SCAN+rVV10 with spin–orbit coupling": 0.21}, "below_the_conduction_band_eV": {"HSE06": 1.11, "screened hybrid": 1.23, "r²SCAN+rVV10": 0.85, "rev-vdW-DF2": 0.75, "r²SCAN+rVV10 with spin–orbit coupling": 0.83}}, {"transition": "(0/-1)", "from_the_vacuum_eV": {"HSE06": -4.16, "screened hybrid": -4.12, "r²SCAN+rVV10": -4.13, "rev-vdW-DF2": -4.04, "r²SCAN+rVV10 with spin–orbit coupling": -4.11}, "above_the_valence_band_eV": {"HSE06": 1.06, "screened hybrid": 1.28, "r²SCAN+rVV10": 0.95, "rev-vdW-DF2": 1.04, "r²SCAN+rVV10 with spin–orbit coupling": 0.84}, "below_the_conduction_band_eV": {"HSE06": 0.51, "screened hybrid": 0.62, "r²SCAN+rVV10": 0.22, "rev-vdW-DF2": 0.07, "r²SCAN+rVV10 with spin–orbit coupling": 0.2}}, {"transition": "(-1/-2)", "from_the_vacuum_eV": {"HSE06": -3.32, "screened hybrid": -3.24, "r²SCAN+rVV10": -3.29, "r²SCAN+rVV10 with spin–orbit coupling": -3.27}, "above_the_valence_band_eV": {"HSE06": 1.89, "screened hybrid": 2.16, "r²SCAN+rVV10": 1.79, "r²SCAN+rVV10 with spin–orbit coupling": 1.67}, "below_the_conduction_band_eV": {"HSE06": -0.32, "screened hybrid": -0.26, "r²SCAN+rVV10": -0.61, "r²SCAN+rVV10 with spin–orbit coupling": -0.63}, "notes_on_the_results": {"caution": ["In HSE06 and the screened hybrid the perfect sheet's own level for trapped electrons is deeper than this one or within 0.2 eV of it, so in this step the defect holds them little better, if at all."]}}], "agreement_of_the_methods": "HSE06, r²SCAN+rVV10 and rev-vdW-DF2 agree on the sign of the formation energy from the elements, and span 0.46 eV, or 19% of the largest. HSE06, screened hybrid, r²SCAN+rVV10 and rev-vdW-DF2 agree on its charge at mid-gap. From the vacuum, the 4 functionals' (+1/0) levels span 0.04 eV, or 3% of HSE06's gap. From the vacuum, the 4 functionals' (0/-1) levels span 0.12 eV, or 8% of HSE06's gap. From the vacuum, the 3 functionals' (-1/-2) levels span 0.08 eV, or 5% of HSE06's gap.", "states": [{"charge": 1, "method": "HSE06", "net_spin_μB": 0, "structure": "One N lies 1.43 Å inwards from a site of Te, with 3 Mo at 1.92 Å. A site of Te is empty, and around it Mo–Mo is 3.27 Å, against 3.51 Å in the perfect sheet. The two sites are 3.58 Å apart, one above the other.", "Bader_charges_e": ["N -1.38"], "one_electron_levels_in_the_gap_eV": {"HSE06": ["1.16 (×2): empty, 68% on Mo, 29% on Te", "1.39 (×2): empty, 78% on Mo, 20% on Te"], "r²SCAN+rVV10 with spin–orbit coupling": ["0.63 (×4): empty", "0.91 (×2): empty"]}, "charge_correction_eV": 0.64, "nearest_atoms": ["N 0.00 0.00 0.35", "Mo 0.00 -1.89 -0.02", "Mo -1.63 0.94 -0.02", "Mo 1.63 0.94 -0.02", "Te -1.68 -2.99 1.78", "Te -3.43 0.04 1.78", "Te 1.68 -2.99 1.78", "Te 3.43 0.04 1.78", "Te -1.74 2.95 1.78", "Te 1.74 2.95 1.78", "Te 1.71 -2.99 -1.79", "Te 3.44 0.02 -1.79", "Te -1.71 -2.99 -1.79", "Te -3.44 0.02 -1.79", "Te -1.74 2.97 -1.79", "Te 1.74 2.97 -1.79", "Mo -3.45 -1.99 0.00", "Mo 3.45 -1.99 0.00", "Mo 0.00 3.99 0.00"]}, {"charge": 0, "method": "HSE06", "net_spin_μB": 1, "structure": "One N lies 1.36 Å inwards and 0.07 Å sideways from a site of Te, with 3 Mo at 1.93 Å. A site of Te is empty, and around it Mo–Mo is 3.21 (×2) and 3.36 Å, against 3.51 Å in the perfect sheet. The two sites are 3.58 Å apart, one above the other.", "largest_moments_μB": ["Mo 0.68", "Mo 0.68", "Mo -0.29", "Mo -0.08", "Mo -0.08"], "Bader_charges_e": ["N -1.36"], "one_electron_levels_in_the_gap_eV": {"HSE06": ["0.34: up, filled, 61% on Mo, 35% on Te", "1.23: up, empty, 70% on Mo, 27% on Te", "1.45: up, empty, 80% on Mo, 18% on Te", "1.44: down, empty, 77% on Mo, 22% on Te", "1.53: down, empty, 73% on Mo, 24% on Te"], "r²SCAN+rVV10 with spin–orbit coupling": ["0.34: filled", "0.74: empty", "0.90: empty"]}, "nearest_atoms": ["N 0.00 0.05 0.43", "Mo 0.00 -1.83 -0.02", "Mo -1.68 0.90 0.02", "Mo 1.68 0.90 0.02", "Te 1.68 -2.98 1.76", "Te -1.68 -2.98 1.76", "Te 1.70 -2.98 -1.78", "Te -1.70 -2.98 -1.78", "Te 1.74 2.92 -1.77", "Te -1.74 2.93 -1.77", "Te 1.73 2.95 1.80", "Te -1.73 2.95 1.80", "Te 3.46 -0.02 -1.79", "Te -3.46 -0.02 -1.79", "Te 3.46 0.00 1.81", "Te -3.46 -0.01 1.81", "Mo 0.00 3.99 0.00", "Mo -3.48 -2.03 0.01", "Mo 3.48 -2.03 0.01"], "next_states_found": [{"higher_by_eV": {"HSE06": 0.37}, "net_spin_μB": 3, "structure": "One N lies 1.79 Å inwards and 0.22 Å sideways from a site of Te, with 3 Mo at 1.91, 1.94 and 1.96 Å. A site of Te is empty, and around it Mo–Mo is 3.07, 3.26 and 3.64 Å, against 3.51 Å in the perfect sheet. The two sites are 3.58 Å apart, one above the other. Of the host's atoms, these have drawn together: Mo–Mo from 3.51 to 3.07 Å."}]}, {"charge": -1, "method": "HSE06", "net_spin_μB": 2, "structure": "One N lies 1.37 Å inwards from a site of Te, with 3 Mo at 1.94 Å. A site of Te is empty, and around it Mo–Mo is 3.29 Å, against 3.51 Å in the perfect sheet. The two sites are 3.58 Å apart, one above the other.", "largest_moments_μB": ["Mo 0.91", "Mo 0.91", "Mo 0.91", "Mo -0.29", "Mo -0.29", "Mo -0.29", "N -0.06"], "Bader_charges_e": ["N -1.34"], "one_electron_levels_in_the_gap_eV": {"HSE06": ["0.44 (×2): up, filled, 61% on Mo, 35% on Te", "0.13 (×2): down, filled, 70% on Mo, 27% on Te"], "r²SCAN+rVV10 with spin–orbit coupling": ["0.08: filled", "0.46 (×2): filled"]}, "charge_correction_eV": 0.64, "nearest_atoms": ["N 0.00 0.00 0.43", "Mo 0.00 -1.90 0.03", "Mo 1.65 0.95 0.03", "Mo -1.65 0.95 0.03", "Te -1.73 2.96 -1.78", "Te 1.70 -2.98 -1.78", "Te 3.43 0.01 -1.78", "Te 1.73 2.96 -1.78", "Te -1.70 -2.98 -1.78", "Te -3.43 0.01 -1.78", "Te -1.73 2.98 1.81", "Te 1.72 -2.99 1.81", "Te 3.45 0.00 1.81", "Te 1.73 2.98 1.80", "Te -1.72 -2.99 1.81", "Te -3.45 0.00 1.81", "Mo 3.49 -2.01 0.00", "Mo 0.00 4.03 0.00", "Mo -3.49 -2.01 0.00"], "next_states_found": [{"higher_by_eV": {"HSE06": 0.22}, "net_spin_μB": 0, "structure": "One N lies 1.36 Å inwards from a site of Te, with 3 Mo at 1.91 (×2) and 2.01 Å. A site of Te is empty, and around it Mo–Mo is 3.27 and 3.30 (×2) Å, against 3.51 Å in the perfect sheet. The two sites are 3.58 Å apart, one above the other. Its moments are opposed (a broken-symmetry state), so this isn't a true gap between multiplets."}, {"higher_by_eV": {"HSE06": 0.32}, "net_spin_μB": 4, "structure": "One N lies 1.79 Å inwards and 0.23 Å sideways from a site of Te, with 3 Mo at 1.92, 1.94 and 1.97 Å. A site of Te is empty, and around it Mo–Mo is 3.10, 3.12 and 3.71 Å, against 3.51 Å in the perfect sheet. The two sites are 3.58 Å apart, one above the other. Of the host's atoms, these have drawn together: Mo–Mo from 3.51 to 3.10 Å and Mo–Mo from 3.51 to 3.12 Å."}]}, {"charge": -2, "method": "HSE06", "net_spin_μB": 3, "structure": "One N lies 1.79 Å inwards and 0.11 Å sideways from a site of Te, with 3 Mo at 1.92 (×2) and 2.01 Å. A site of Te is empty, and around it Mo–Mo is 3.29 (×2) and 3.52 Å, against 3.51 Å in the perfect sheet. The two sites are 3.58 Å apart, one above the other.", "largest_moments_μB": ["Mo 1.36", "Mo 1.29", "Mo 1.28", "Mo -0.73", "Mo -0.35", "Mo -0.35", "Mo 0.09"], "Bader_charges_e": ["N -1.32"], "one_electron_levels_in_the_gap_eV": {"HSE06": ["0.45: up, filled, 55% on Mo, 40% on Te, 6% on N", "0.48: up, filled, 56% on Mo, 38% on Te, 5% on N", "0.64: up, filled, 70% on Mo, 26% on Te", "0.18: down, filled, 67% on Mo, 30% on Te", "0.45: down, filled, 65% on Mo, 33% on Te"], "r²SCAN+rVV10 with spin–orbit coupling": ["0.12: filled", "0.33: filled", "0.50: filled", "0.54: filled", "0.71: filled"]}, "charge_correction_eV": 2.59, "nearest_atoms": ["N 0.06 -0.04 0.00", "Mo 1.61 1.10 0.00", "Mo -0.15 -1.95 0.00", "Mo -1.68 0.97 0.00", "Te 1.67 -2.95 1.78", "Te 1.67 -2.95 -1.77", "Te 3.39 0.03 -1.77", "Te 3.39 0.03 1.78", "Te -3.45 0.00 -1.80", "Te -1.73 2.99 -1.80", "Te -3.45 0.00 1.80", "Te -1.73 2.99 1.80", "Te 1.72 3.07 -1.82", "Te -1.80 -3.03 -1.82", "Te 1.72 3.07 1.82", "Te -1.80 -3.03 1.82", "Mo 3.52 -2.03 0.00", "Mo -0.02 4.07 0.00", "Mo -3.54 -2.02 0.00"], "next_states_found": [{"higher_by_eV": {"HSE06": 0.21}, "net_spin_μB": 3, "structure": "One N lies 1.79 Å inwards and 0.27 Å sideways from a site of Te, with 3 Mo at 1.93 (×2) and 1.96 Å. A site of Te is empty, and around it Mo–Mo is 2.90, 3.13 and 3.80 Å, against 3.51 Å in the perfect sheet. The two sites are 3.58 Å apart, one above the other. Of the host's atoms, these have drawn together: Mo–Mo from 3.51 to 2.90 Å, Mo–Mo from 3.51 to 3.11 Å and Mo–Mo from 3.51 to 3.13 Å."}, {"higher_by_eV": {"HSE06": 0.23}, "net_spin_μB": 1, "structure": "One N lies 1.79 Å inwards and 0.35 Å sideways from a site of Te, with 3 Mo at 1.78, 2.02 and 2.11 Å. A site of Te is empty, and around it Mo–Mo is 2.52, 3.45 and 3.75 Å, against 3.51 Å in the perfect sheet. The two sites are 3.58 Å apart, one above the other. Of the host's atoms, these have drawn together: Mo–Mo from 3.51 to 2.52 Å, Mo–Mo from 3.51 to 3.09 Å, Mo–Mo from 3.51 to 3.12 Å and Mo–Mo from 3.51 to 3.13 Å."}]}], "lowest_neutral_shapes_of_the_search": [{"method": "r²SCAN+rVV10, roughly, in the small cell", "above_the_lowest_eV": 0.0, "net_spin_μB": 1, "structure": "One N lies 1.39 Å inwards and 0.06 Å sideways from a site of Te, with 3 Mo at 1.94 (×2) and 1.96 Å. A site of Te is empty, and around it Mo–Mo is 3.20, 3.30 and 3.39 Å, against 3.54 Å in the perfect sheet. The two sites are 3.58 Å apart, one above the other."}, {"method": "r²SCAN+rVV10, roughly, in the small cell", "above_the_lowest_eV": 0.58, "net_spin_μB": 1, "structure": "One N lies 1.77 Å inwards and 0.28 Å sideways from a site of Te, with 3 Mo at 1.90, 1.93 and 2.03 Å. A site of Te is empty, and around it Mo–Mo is 2.80, 3.21 and 3.77 Å, against 3.54 Å in the perfect sheet. The two sites are 3.58 Å apart, one above the other. Of the host's atoms, these have drawn together: Mo–Mo from 3.54 to 2.80 Å, Mo–Mo from 3.54 to 3.11 Å and Mo–Mo from 3.54 to 3.17 Å."}], "run_times": ["r²SCAN+rVV10 single point in our DFT code (36 atoms): 14 s on 4 vCPUs (AMD EPYC).", "r²SCAN+rVV10 rough relaxations of the search, up to eight in turn, in our DFT code, 23 runs (35 atoms): 40 to 2,286 s each on 4 vCPUs (AMD EPYC, Intel Xeon).", "relaxations with a learned potential, and not DFT (35 atoms): 11 s on one shared H100.", "relaxations with the learned potential PET-MAD, and not DFT (35 atoms): 87 s on 16 vCPUs (AMD EPYC).", "r²SCAN+rVV10 single point in our DFT code, 6 runs (107 to 108 atoms): 46 to 414 s each on 16 vCPUs (AMD EPYC, AMD EPYC 9755, Intel Xeon).", "r²SCAN+rVV10 relaxation in our DFT code, 14 runs (107 atoms): 189 to 996 s each on 16 vCPUs (AMD EPYC, Intel Xeon).", "HSE06 single point in our DFT code (108 atoms): 408 s on 16 vCPUs (AMD EPYC).", "HSE06 relaxation in our DFT code, 11 runs (107 atoms): 19 to 79 s each on one H100.", "HSE06 search for a lower electronic state in our DFT code, 4 runs (107 atoms): 93 to 108 s each on one H100.", "r²SCAN+rVV10 search for a lower electronic state in our DFT code, 4 runs (107 atoms): 599 to 2,060 s each on 16 vCPUs (AMD EPYC, Intel Xeon).", "screened hybrid single point in our DFT code (108 atoms): 43 s on one H200.", "screened hybrid single point with a search for a lower electronic state in our DFT code, 4 runs (107 atoms): 63 to 206 s each on one H100.", "rev-vdW-DF2 single point in our DFT code (108 atoms): 52 s on 16 vCPUs (AMD EPYC).", "rev-vdW-DF2 relaxation with a search for a lower electronic state in our DFT code, 4 runs (107 atoms): 187 to 590 s each on 16 vCPUs (AMD EPYC, Intel Xeon).", "r²SCAN+rVV10 spin–orbit single point in our DFT code (108 atoms): 17 s on one H100.", "r²SCAN+rVV10 spin–orbit single point with a search for a lower electronic state in our DFT code, 4 runs (107 atoms): 33 to 85 s each on one H100."]}